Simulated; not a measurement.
{"material": "amorphous Si₆₆Ca₂₁Y₁₃ oxynitride with 29% N", "nominal_atomic_percent": {"Ca": 8.38, "N": 17.43, "O": 42.67, "Si": 26.33, "Y": 5.19}, "how_its_cells_were_made": "The learned potential PET-MAD-S 1.6 cooled 6 melts of about 98 atoms (starting temperature 3600 to 4400 K) at 79 to 96 K/ps, with its pressure corrected to DFT's, to 45% of their starting temperature, and then to 300 K in a few ps. VASP, in r²SCAN+rVV10 without spin, then relaxed each glass's atoms and volume at 0 K. Springs kept the hot anions from pairing. So fast a quench leaves more disorder than a real glass has, and the composition may really crystallise or unmix.", "cell": "Number 6 of 6. One cell's values scatter about the glass's.", "atoms_in_the_cell": {"Ca": 8, "N": 17, "O": 42, "Si": 26, "Y": 5}, "structure": {"method": "A learned potential's quench, last relaxed in r²SCAN+rVV10 by our DFT code.", "cubic_cell_side_angstrom": 10.793, "positions_angstrom": {"Ca": [[3.23, 9.86, 7.95], [1.56, 1.31, 5.2], [5.14, 9.88, 0.31], [6.15, 2.2, 10.69], [6.25, 7.86, 7.24], [8.33, 6.95, 1.07], [3.28, 4.16, 0.21], [3.91, 4.8, 5.02]], "N": [[1.56, 8.26, 0.14], [10.72, 1.72, 3.16], [7.14, 1.77, 6.42], [8.7, 3.56, 3.54], [1.02, 5.88, 9.56], [9.93, 8.35, 7.18], [5.82, 8.19, 3.54], [6.01, 7.39, 0.74], [2.58, 2.26, 7.53], [8.45, 6.51, 7.87], [5.83, 3.79, 3.85], [2.93, 4.78, 7.81], [9.81, 8.03, 10.1], [4.27, 2.71, 9.43], [6.35, 0.48, 8.79], [10.22, 6.27, 5.41], [3.64, 6.45, 10.15]], "O": [[6.44, 9.92, 6.23], [4.72, 1.04, 1.41], [0.71, 3.82, 1.38], [5.0, 8.49, 9.2], [4.61, 5.82, 2.67], [8.28, 1.54, 1.74], [0.31, 10.19, 5.38], [8.51, 8.31, 3.05], [3.64, 3.32, 2.47], [0.76, 10.29, 8.01], [1.73, 3.68, 5.51], [9.15, 0.38, 9.7], [2.7, 0.33, 9.74], [8.52, 0.74, 4.27], [1.64, 2.82, 9.96], [9.97, 10.18, 1.27], [3.34, 8.99, 5.81], [4.6, 6.66, 6.16], [7.37, 3.88, 8.23], [9.04, 10.73, 6.88], [3.75, 8.13, 1.71], [2.56, 7.46, 7.73], [10.43, 1.7, 0.41], [7.77, 8.96, 8.8], [7.8, 7.56, 5.51], [5.57, 4.07, 0.93], [5.18, 3.63, 6.82], [10.55, 6.24, 1.09], [0.18, 3.95, 7.62], [9.93, 2.13, 5.97], [7.57, 4.46, 5.74], [6.19, 6.09, 9.1], [0.72, 5.34, 3.5], [7.42, 10.54, 0.29], [2.27, 5.94, 1.51], [8.55, 5.08, 10.18], [4.53, 0.59, 6.66], [3.44, 0.89, 3.79], [0.65, 8.02, 3.51], [7.5, 5.97, 3.45], [2.19, 6.62, 5.18], [2.09, 1.5, 1.57]], "Si": [[9.1, 7.97, 8.62], [3.99, 3.36, 7.91], [7.66, 5.37, 8.87], [0.71, 6.75, 4.45], [9.02, 1.97, 3.18], [7.65, 10.47, 9.41], [5.26, 7.09, 10.04], [7.37, 7.58, 3.91], [10.49, 9.92, 6.85], [0.6, 2.15, 1.69], [5.1, 4.22, 2.44], [2.75, 1.87, 9.25], [1.69, 3.7, 7.15], [8.67, 1.17, 5.9], [0.83, 5.35, 1.92], [6.09, 0.49, 7.11], [0.35, 7.13, 10.5], [5.16, 7.33, 2.23], [9.16, 7.07, 6.35], [2.51, 6.16, 8.78], [6.83, 3.4, 6.75], [3.55, 1.63, 2.35], [9.0, 0.53, 0.64], [3.2, 7.43, 6.18], [7.35, 4.41, 4.05], [2.79, 7.29, 0.68]], "Y": [[4.83, 10.11, 4.71], [10.14, 9.71, 3.4], [10.57, 3.96, 9.75], [0.6, 10.21, 10.22], [10.29, 4.05, 5.12]]}}, "density": {"method": "The volume that VASP's r²SCAN+rVV10 gave after the learned potential's quench.", "known_error": "It was 4% from the measured density (root mean square) in 45 oxide glasses and dense films.", "g_per_cm3": 3.18}, "thermal_conductivity": {"method": "Calculated by the harmonic theory of Allen and Feldman, in r²SCAN+rVV10 without spin, by our plane-wave PAW DFT code. That relaxed the cell's atoms again at its volume, to 0.003 eV/Å, and found its force constants by perturbation theory, at 500 eV and Γ. They were interpolated to 4×4×4 wavevectors, with the long-ranged forces of the Born charges. A mode's diffusivity sums its couplings to the others by the heat flux, and we gave that sum's delta function a Gaussian's standard deviation of 1.4 meV, which is four spacings of the lower half of the modes. The modes have Bose–Einstein statistics, and the structure is frozen at every temperature. Anharmonicity, the long free paths of sound waves, any electrons' heat and a film's interfaces are left out.", "known_error": "It usually reads low, and it failed its check on films. For about 55 bulk oxide glasses at room temperature, it gave a median 0.8 of the measured value, and 0.65 to 1.1 for eight in ten. About a quarter of those were measured as diffusivities, which we multiplied by our own heat capacities. For 19 oxide and nitride films the median was 0.8 too, but that range was 0.5 to 1.6, and it predicted the changes between one laboratory's films no better than assuming none. In–Zn and In–Ga–Zn oxides read 0.45 to 0.75, and no oxide of Hf or Zr could be checked. Other temperatures are nearly unchecked, and the cold values can be much lower still, as Si₃N₄'s was at 100 K.", "at_300_k_w_per_m_k": 0.874, "along_x_y_and_z_at_300_k_w_per_m_k": [0.881, 0.796, 0.944], "by_temperature_w_per_m_k": {"100 K": 0.421, "150 K": 0.597, "200 K": 0.72, "250 K": 0.808, "300 K": 0.874, "400 K": 0.962, "500 K": 1.02, "600 K": 1.05}}, "dielectric_response": {"method": "Perturbation theory in r²SCAN+rVV10 by our DFT code, on a shifted 2×2×2 mesh, with the ions' part from the harmonic modes at Γ. One soft mode can dominate that part in a cell.", "known_error": "These weren't themselves checked against measurements. In 356 oxide cells both constants were a median 2% above those of a method in VASP, whose static constant erred by about 25% against measured oxides. That one was 1.6 to 1.8 times too high for five of nine films with much La or Zr, and only 0.4 to 0.6 of the four highest measured constants, those of Nb₂O₅, SrTa₂O₆, LaLuO₃ and a bismuth borate.", "electronic_dielectric_constant": 3.13, "static_dielectric_constant": 9.48, "mean_born_charges_e": {"Ca": 2.43, "N": -2.2, "O": -1.93, "Si": 3.11, "Y": 3.64}}, "run_times": ["r²SCAN+rVV10 relaxation, perturbation theory with a field and Allen–Feldman sums in our DFT code (98 atoms): 426 s on 16 vCPUs (AMD EPYC)."]}